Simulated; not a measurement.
{"formula": "Ca2Pt4AgSi3", "space_group": "P-4m2", "property": "optical response and colour of a metal", "method": {"name": "r²SCAN", "program": "dft", "known_error": "In our tests on 21 metals, its reflectance near 633 nm missed the measured one by 4 percentage points in the median, but by 19 to 28 in copper, TiN and AuAl₂, and in an earlier test by 38 in VN."}, "notes": ["The spectrum is that of independent particles, without local fields or spin–orbit coupling. The free electrons' damping isn't calculated, but taken as 0.1 eV. The transitions between bands are smeared by 0.1 eV, and their lifetimes, which would smooth peaks and dips, are left out.", "A reflectance is a flat surface's at normal incidence, and the colour is that of its mirror reflection in daylight. They and ε are means over polarisations. The film is free-standing and has that mean ε, and the sunlight is AM1.5G. The sphere is far smaller than the wavelength, and a value for a range is a mean over photon energy.", "The lowest plasmon is taken as the first energy at which ε₁ rises through zero with an ε₂ under 2, or under 5 if that zero is sharp. The strongest peak of energy loss can lie far higher. Over 8 eV ε₁ often grazes zero, so the plasmon can be many eV wide, and another zero could have counted. Its energy hasn't been tested against measurement."], "values": {"unscreened_plasma_energy_of_free_electrons_eV": 4.74, "least_unscreened_plasma_energy_over_polarisations_eV": 3.95, "polarisation_of_plasmon_and_onset": "across c", "lowest_plasmon_eV": 14.32, "interband_onset_eV": null, "reflectance_percent": {"450 nm": 43, "550 nm": 60, "633 nm": 60, "650 nm": 61}, "permittivity_at_633_nm": {"ε1": -7.6, "ε2": 13}, "interband_ε2": {"0.5 eV": 69, "0.75 eV": 40, "1 eV": 32, "1.25 eV": 23, "1.5 eV": 21, "2 eV": 13, "3 eV": 8.4, "5 eV": 5.7}, "plasmonic_quality_−ε1/ε2_at_633_nm": 0.57, "colour_CIELAB": {"L*": 81, "a*": -3, "b*": 14, "C*": 15}, "sunlight_absorbed_by_an_opaque_piece_percent": 37, "daylight_through_a_10_nm_film_percent": 36, "width_of_hyperbolic_range_eV": 0.0, "absorption_of_a_small_sphere_in_water_um2_per_um3": {"400 to 700 nm": 25, "700 to 1350 nm": 6.0}, "mean_interband_ε2_from_800_to_2500_nm": 33}, "structure": {"cell": {"a": 4.189, "c": 10.329}, "sites": [["Ca", "2g", 0, 0.5, 0.2526], ["Pt", "1a", 0, 0, 0], ["Pt", "1b", 0.5, 0.5, 0], ["Pt", "2g", 0, 0.5, 0.6527], ["Ag", "1c", 0.5, 0.5, 0.5], ["Si", "1d", 0, 0, 0.5], ["Si", "2g", 0, 0.5, 0.876]], "relaxed_in": "r²SCAN", "starting_structure": "a calculated one from the Alexandria database"}, "ground_state": {"method": "r²SCAN", "program": "dft", "energy_above_hull_meV_per_atom": 82, "magnetic_order": "none"}, "notes_on_the_results": {"notes": ["The free electrons' plasma energy is 4.74 eV (5.1 across c and 4.0 along c). The plasmon is given for light polarised across c, where the crystal conducts best. That polarisation's ε₁ first rises through zero at 2.67 eV, but with an ε₂ of 8.2 that is too damped to count as a plasmon. The lowest zero that is sharp, or has little loss, is the plasmon at 14.32 eV.", "For light polarised across c, the ε₂ of the transitions between bands is already over 1 at 0.3 eV, the lowest energy that is looked at, so no onset is given. A clear window, in which it stays under 1 just above the plasmon, is looked for only where the plasmon lies under 5 eV.", "At 633 nm, by axis, ε is −3.5 + 13i across c and −16 + 14i along c. Depending on the polarisation, it reflects 53% across c and 74% along c, a contrast of 21 points.", "The absorption of a small sphere of it in water has no strong, clear peak between 0.5 and 5 eV, but rises to 60 μm² per μm³ by 5 eV. The sphere's plasmon needs ε₁ near −3.5 and a small ε₂.", "From 5.63 eV to 7.16 eV, ε₁ is negative for one polarisation and positive for another, and that is the widest of several such stretches. But to count as hyperbolic it has to be larger in size than ε₂ in both, and no such range is 0.05 eV wide. Within that stretch it comes nearest at 6.45 eV, where ε is 0.89 + 5.0i across c and −0.81 + 4.5i along c."]}, "run_times": {"this_property": ["r²SCAN single point with independent-particle optics (10 atoms, 384 k-points, 192-point k-mesh for the optics, 150 bands, k·p interpolation between the k-points): 67 s on 4 vCPUs (AMD EPYC)."]}}